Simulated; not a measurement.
{"formula": "Y2HfPt3Si4", "space_group": "P-4m2", "property": "band gap", "method": {"name": "HSE06, without phonons or spin–orbit coupling", "program": "dft", "known_error": "In our tests HSE06 closed several narrow gaps, of up to 0.3 eV, and an optical one of 0.75 eV. A zero can also be false where the real crystal has a lower symmetry."}, "structure": {"cell": {"a": 4.137, "c": 10.549}, "sites": [["Y", "2g", 0, 0.5, 0.2627], ["Hf", "1a", 0, 0, 0], ["Pt", "1b", 0.5, 0.5, 0], ["Pt", "2g", 0, 0.5, 0.618], ["Si", "1c", 0.5, 0.5, 0.5], ["Si", "1d", 0, 0, 0.5], ["Si", "2g", 0, 0.5, 0.8461]], "relaxed_in": "r²SCAN", "starting_structure": "a calculated one from the Alexandria database"}, "values": {"band_gap_eV": 0.0, "band_gap_with_spin_orbit_eV": null}, "ground_state": {"method": "r²SCAN", "program": "dft", "energy_above_hull_meV_per_atom": 81, "band_gap_eV": 0.0, "band_gap_with_spin_orbit_eV": 0.0, "magnetic_order": "none"}, "notes_on_the_results": {"notes": ["HSE06 with spin–orbit coupling wasn't run, since so plain a metal would have no gap with it either."]}, "run_times": {"this_property": ["HSE06 single point with band energies (10 atoms, 147 k-points, bands at 10 k-points): 87 s on 16 vCPUs (Intel Xeon)."]}}